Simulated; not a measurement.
{"formula": "C17H19ClN2S", "space_group": "Pc", "property": "relaxed structure and formation energy", "method": {"name": "r²SCAN+rVV10", "program": "dft", "known_error": "On molecular and organic crystals with hydrogen in our tests, none with a Hubbard U, it put 14 formation energies 0.1 eV per atom below their measured enthalpies, and made volumes 5% too small, on average. Its competing phases and elements may have used any of our builds. Put on one zero, their energies agreed within 0.13 meV per atom in nine of ten, but about one magnetic run in fifty ended in another state."}, "notes": ["The hull is built from a list of measured and predicted phases of these elements, in the same method. Most of those were relaxed by a learned potential and then loosely by DFT, which in a few left the potential's cell as it was.", "The formation energy leaves out zero-point energy, which matters with so much hydrogen, and in our tests those of compounds rich in N–H bonds lay 0.06 to 0.19 eV per atom below their measured enthalpies.", "The cohesive energy is relative to free atoms, and not to free molecules.", "An organic compound can lie far above the hull and still keep, since its bonds change only over high barriers.", "The groups are judged by their atoms' distances, and leave out bonds to metals.", "A label such as C1 counts that element's sites, in the structure's order.", "The formation energy is relative to graphite, H₂ molecules, N₂ molecules, orthorhombic S₈ and Cl₂ molecules.", "Our list of phases has no other structure of this formula, so none was compared.", "In a crystal of molecules, the gap in r²SCAN+rVV10 was typically 35 to 45% narrower than by G₀W₀ in our tests."], "values": {"formation_energy_eV_per_atom": -0.102, "energy_above_hull_meV_per_atom": 145, "cohesive_energy_eV_per_atom": 4.84, "band_gap_eV": 4.29, "gap_is_direct": true, "least_direct_gap_eV": 4.29, "density_g_per_cm3": 1.36, "volume_Å3_per_atom": 9.71, "magnetic_order": "none", "covalent_groups_of_non_metals_per_formula_unit": {"C17H19N2S": 1}, "dimensions_of_bonding": 0, "is_polar": true, "nearest_neighbours_Å": {"H–N": 1.03, "C–H": 1.08, "C–N": 1.32, "C–C": 1.38, "C–S": 1.74, "H–Cl": 2.13}, "neighbours": {"C1, C6 and C12": "3 C at 1.39 to 1.51 Å", "C2, C3, C4, C5, C7, C9, C13, C14 and C15": "1 H at 1.08 to 1.09 Å and 2 C at 1.38 to 1.40 Å (C–C–C 120 to 121°)", "C8": "1 H at 1.09 Å, 2 C at 1.50 and 1.52 Å (C–C–C 119°) and 1 S at 1.84 Å", "C10": "2 H at 1.09 Å (109° apart) and 2 C at 1.52 and 1.53 Å (C–C–C 109°)", "C11": "1 H at 1.10 Å, 1 N at 1.47 Å and 2 C at 1.51 and 1.53 Å", "C16": "2 N at 1.32 Å (120° apart) and 1 S at 1.74 Å", "C17": "3 H (2 at 1.09 and 1 at 1.10 Å) and 1 C at 1.50 Å", "H1, H2, H3, H4, H5, H6, H7, H8, H9, H10, H12, H13, H14, H17, H18 and H19": "1 C at 1.08 to 1.10 Å", "H11": "1 N at 1.03 Å, facing 1 Cl at 2.27 Å (N–H···Cl 153°)", "H15 and H16": "1 N at 1.03 Å, facing 1 Cl at 2.13 to 2.15 Å (N–H···Cl 156 to 174°)", "N1": "1 H at 1.03 Å and 2 C at 1.32 and 1.47 Å (C–N–C 128°)", "N2": "2 H at 1.03 Å (120° apart) and 1 C at 1.32 Å", "S": "2 C at 1.74 and 1.84 Å (101° apart)", "Cl": "2 H at 2.13 and 2.15 Å (143° apart)"}, "lowest_mixture_of_other_formulas": [{"formula": "C", "share_of_atoms": 0.356}, {"formula": "CH4", "space_group": "I-43m", "share_of_atoms": 0.344, "formation_energy_eV_per_atom": -0.258, "structure_is_from": "the Materials Project"}, {"formula": "NH4Cl", "space_group": "P-43m", "share_of_atoms": 0.15, "formation_energy_eV_per_atom": -0.706, "structure_is_from": "the Materials Project"}, {"formula": "(NH4)2S", "space_group": "Fm-3m", "share_of_atoms": 0.103, "formation_energy_eV_per_atom": -0.377, "structure_is_from": "OQMD"}, {"formula": "(NH4)2S5", "space_group": "P2_1/c", "share_of_atoms": 0.047, "formation_energy_eV_per_atom": -0.3, "structure_is_from": "the Materials Project"}], "energy_above_that_mixture_meV_per_atom": 145}, "structure": {"cell": {"a": 8.944, "b": 9.21, "c": 11.276, "beta": 123.24}, "sites": [["C", "2a", 0, 0.0246, 0], ["C", "2a", 0.0566, 0.1651, 0.9976], ["C", "2a", 0.0643, 0.0387, 0.6322], ["C", "2a", 0.1659, 0.2419, 0.1217], ["C", "2a", 0.1778, 0.0366, 0.2577], ["C", "2a", 0.2266, 0.1792, 0.2533], ["C", "2a", 0.3347, 0.3479, 0.7825], ["C", "2a", 0.3407, 0.2717, 0.3825], ["C", "2a", 0.3494, 0.3193, 0.9093], ["C", "2a", 0.368, 0.226, 0.5222], ["C", "2a", 0.456, 0.3504, 0.6286], ["C", "2a", 0.4768, 0.318, 0.768], ["C", "2a", 0.5064, 0.2603, 0.0235], ["C", "2a", 0.6329, 0.2588, 0.8821], ["C", "2a", 0.6484, 0.2302, 1.0096], ["C", "2a", 0.6845, 0.3727, 0.5662], ["C", "2a", 0.8675, 0.0508, 0.3641], ["H", "2a", 0.0241, 0.1488, 0.637], ["H", "2a", 0.2011, 0.3533, 0.1157], ["H", "2a", 0.2127, 0.3938, 0.693], ["H", "2a", 0.2251, -0.0158, 0.3585], ["H", "2a", 0.2375, 0.2067, 0.506], ["H", "2a", 0.2385, 0.3453, 0.9193], ["H", "2a", 0.2852, 0.3815, 0.3577], ["H", "2a", 0.3669, 0.4445, 0.5815], ["H", "2a", 0.4475, 0.1266, 0.564], ["H", "2a", 0.5183, 0.2396, 0.123], ["H", "2a", 0.7148, 0.4494, 0.7423], ["H", "2a", 0.7451, 0.2371, 0.8732], ["H", "2a", 0.7727, 0.1867, 0.098], ["H", "2a", 0.7335, 0.0428, 0.3445], ["H", "2a", 0.8806, 0.4233, 0.5319], ["H", "2a", 0.9184, 0.4738, 0.6982], ["H", "2a", 0.8631, 0.0004, 0.2746], ["H", "2a", 0.8974, 0.1662, 0.3667], ["H", "2a", 1.0096, 0.217, 0.8965], ["N", "2a", 0.6294, 0.3899, 0.6529], ["N", "2a", 0.8457, 0.4175, 0.6047], ["S", "2a", 0.5592, 0.2861, 0.4031], ["Cl", "2a", 0.9806, 0.4427, 0.3988]], "relaxed_in": "r²SCAN+rVV10", "before_relaxation": {"source": "a measured one from the Crystallography Open Database", "space_group": "Pc", "cell": {"a": 9.087, "b": 9.725, "c": 11.241, "beta": 123.25}, "sites": [["C", "2a", 0, 0.0244, 0], ["C", "2a", 0.0368, 0.1599, 0.99], ["C", "2a", 0.0788, 0.0306, 0.6348], ["C", "2a", 0.1399, 0.2386, 0.1093], ["C", "2a", 0.1863, 0.0461, 0.2544], ["C", "2a", 0.2172, 0.1837, 0.2441], ["C", "2a", 0.3254, 0.351, 0.7758], ["C", "2a", 0.3258, 0.2771, 0.3711], ["C", "2a", 0.3377, 0.3185, 0.9004], ["C", "2a", 0.3536, 0.2369, 0.5117], ["C", "2a", 0.4387, 0.3544, 0.6181], ["C", "2a", 0.4606, 0.3205, 0.7585], ["C", "2a", 0.484, 0.258, 0.0086], ["C", "2a", 0.6073, 0.2578, 0.8682], ["C", "2a", 0.621, 0.2273, 0.9943], ["C", "2a", 0.663, 0.3765, 0.5551], ["C", "2a", 0.8745, 0.0569, 0.3674], ["H", "2a", 0.0584, 0.1223, 0.6447], ["H", "2a", 0.1583, 0.3308, 0.0992], ["H", "2a", 0.2246, 0.394, 0.7026], ["H", "2a", 0.2392, 0.0053, 0.3436], ["H", "2a", 0.2414, 0.214, 0.498], ["H", "2a", 0.2445, 0.3385, 0.9099], ["H", "2a", 0.2704, 0.3681, 0.3458], ["H", "2a", 0.361, 0.4346, 0.5776], ["H", "2a", 0.4286, 0.1563, 0.5489], ["H", "2a", 0.4919, 0.237, 0.0926], ["H", "2a", 0.6816, 0.4422, 0.712], ["H", "2a", 0.6993, 0.2352, 0.858], ["H", "2a", 0.7227, 0.1864, 0.069], ["H", "2a", 0.7557, 0.0383, 0.3389], ["H", "2a", 0.8499, 0.425, 0.5323], ["H", "2a", 0.8818, 0.459, 0.6712], ["H", "2a", 0.8897, 0.0307, 0.2924], ["H", "2a", 0.8985, 0.1533, 0.3867], ["H", "2a", 0.9908, 0.1987, 0.9007], ["N", "2a", 0.609, 0.3917, 0.6416], ["N", "2a", 0.819, 0.4195, 0.5918], ["S", "2a", 0.5399, 0.2929, 0.3919], ["Cl", "2a", 0.9572, 0.4468, 0.3882]]}}, "measured": ["Measured at an unlisted temperature: a = 9.087 Å, b = 9.725 Å, c = 11.241 Å and β = 123.25° (Zhu et al., Organic letters, 2006; COD 1506026). The relaxed volume is 6.5% smaller. In the measured cell, the relaxed fractional coordinates put every atom but H within 0.24 Å of its measured place, and every H within 0.46 Å. A measured place of H is often rough, above all where it was found with X-rays, which hardly see H and put it too near the atom that it is bonded to."], "notes_on_the_results": {"notes": ["DFT reaches this structure both by itself and after a learned potential has taken the relaxation's first steps. No distortion of lower symmetry was looked for, except any that an order of spins or orbitals brings, so the crystal may be unstable against one.", "Its volume ends 6% smaller than in the measured structure from which it began. The calculation leaves out thermal and zero-point expansion.", "The strongest bonds, judged by their lengths, form separate C₁₇H₁₉N₂S groups and single Cl atoms, and the shortest contact between those is H–Cl at 2.13 Å. Between atoms other than H it is N–Cl at 3.12 Å.", "No moments survive from a start with parallel spins.", "The band gap is direct, at the zone-boundary point k = (0.5, 0, 0). The valence bands are as high at a point near k = (0.51, 0.5, −0.28), to within 0.01 eV. Here k is in the reciprocal axes of the conventional cell."]}, "run_times": {"relaxation_and_ground_state": ["The learned potential PET-MAD, first guess at the structure, which DFT may not use (80 atoms): 35 s on 4 vCPUs (Intel Xeon).", "r²SCAN+rVV10 single point, 2 runs (80 atoms, 12 k-points, spin-polarised): 15 to 18 s each on 16 vCPUs (AMD EPYC).", "r²SCAN+rVV10 relaxation, 5 runs (80 atoms): from 18 s (18 k-points, 2 steps) to 42 s (12 k-points, 12 steps) on 16 vCPUs (AMD EPYC), summing to 2.7 min.", "r²SCAN+rVV10 single point with band energies, 2 runs (80 atoms, 18 k-points): 21 s (bands at 15 k-points) and 56 s (bands at 60 k-points) on 16 vCPUs (AMD EPYC).", "Together these used 75 vCPU-minutes."]}}